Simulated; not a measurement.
{"series": "Reduction of Ti(IV) with 1 × chloride, at a net charge of q, to Ti(III), with no proton", "what_changes": "the net charge q, by protons", "about": "These values are gathered from the members' own records, and the series may have further members that aren't given here. A pair of members is compared in the methods that have both. The methods disagree on it if two put it in opposite orders, each by more than any stated margin, and it's otherwise too close to tell if one is within that margin. Signs are counted likewise. A percentage is null where the mean size is within the margin. Agreement between methods doesn't show that they're right.", "quantities": [{"quantity": "standard potential against the hydrogen electrode, in V, with 12 outer waters", "methods_and_checks": ["Single points in def2-TZVPD and SMD water, with any CCSD(T) in a local approximation (DLPNO) and near its basis limit, on B3LYP-D4's structures and vibrations of the lowest forms that a learned potential proposed, at 25 °C. Any CCSD(T) has ωB97M-V's outer waters. All methods share their arrangements, which scatter by about 6 kJ/mol a solute, so small differences between members may be chance. Against 76 potentials that were measured, or follow from measured constants, ωB97M-V's values with 12 outer waters were 0.20 V off on average (34% of their mean size), with a mean error of +0.12. The other methods' average misses were: PBE0-D3(BJ) 0.19, r²SCAN-D4 0.31, CCSD(T) 0.08 (on 12). Between like-charged cases that differ only in the ion or the ligand, the 104 changes were off by 35% of their measured mean size, and 96% of the 83 of 0.2 V or more had the right sign. Within one oxidation state, the 46 changes were off by 14% of their measured mean size, and 100% of the 35 of 0.2 V or more had the right sign. The check of ωB97M-V, whose marks were 0.3 V, 50% and 85%, was passed."], "members": [{"member": "q = +3", "note": "[TiCl(H₂O)₅]³⁺ + e⁻ ⇌ [TiCl(H₂O)₅]²⁺.", "ωB97M-V": 0.88, "PBE0-D3(BJ)": 0.58, "r²SCAN-D4": -0.03}, {"member": "q = +2", "note": "[TiCl(OH)(H₂O)₄]²⁺ + e⁻ ⇌ [TiCl(OH)(H₂O)₄]⁺.", "ωB97M-V": 0.39, "PBE0-D3(BJ)": 0.2, "r²SCAN-D4": -0.36}, {"member": "q = +1", "note": "[TiOCl(H₂O)₄]⁺ + e⁻ ⇌ [TiCl(OH)₂(H₂O)₃].", "ωB97M-V": -0.26, "PBE0-D3(BJ)": -0.37, "r²SCAN-D4": -0.78}, {"member": "q = 0", "note": "[TiCl(OH)₃(H₂O)₂] + e⁻ ⇌ [TiCl(OH)₃(H₂O)₂]⁻.", "ωB97M-V": -0.27, "PBE0-D3(BJ)": -0.38, "r²SCAN-D4": -0.83}, {"member": "q = −1", "note": "[TiCl(OH)₄(H₂O)]⁻ + e⁻ ⇌ [TiCl(OH)₄(H₂O)]²⁻.", "ωB97M-V": -0.66, "PBE0-D3(BJ)": -0.8, "r²SCAN-D4": -1.22}], "agreement": {"margin": 0.05, "all methods": {"on_each_member's_sign": {"agree": 3, "disagree": 1, "too_close_to_tell": 1}, "on_each_pair's_order": {"agree": 9, "disagree": 0, "too_close_to_tell": 1}}, "PBE0-D3(BJ) against ωB97M-V": {"on_each_member's_sign": {"agree": 5, "disagree": 0}, "on_each_pair's_order": {"agree": 9, "disagree": 0, "too_close_to_tell": 1}, "mean_difference": -0.17, "mean_absolute_difference_as_percent_of_the_mean_size": 34.6, "mean_absolute_difference_in_changes_between_members_as_percent_of_their_mean_size": 12.3}, "r²SCAN-D4 against ωB97M-V": {"on_each_member's_sign": {"agree": 3, "disagree": 1, "too_close_to_tell": 1}, "on_each_pair's_order": {"agree": 9, "disagree": 0, "too_close_to_tell": 1}, "mean_difference": -0.66, "mean_absolute_difference_as_percent_of_the_mean_size": 134.1, "mean_absolute_difference_in_changes_between_members_as_percent_of_their_mean_size": 25.9}}}, {"quantity": "standard potential against the hydrogen electrode, in V, with no outer waters", "methods_and_checks": ["Single points in def2-TZVPD and SMD water, with any CCSD(T) in a local approximation (DLPNO) and near its basis limit, on B3LYP-D4's structures and vibrations of the lowest forms that a learned potential proposed, at 25 °C. Each species' form was chosen by ωB97M-V, allowing for outer waters, and so needn't be its lowest without them, or in another method. Against 76 potentials that were measured, or follow from measured constants, ωB97M-V's values with no outer waters were 0.47 V off on average (83% of their mean size), with a mean error of +0.43. The other methods' average misses were: PBE0-D3(BJ) 0.36, r²SCAN-D4 0.27, LC-ωPBE-D3(BJ) 0.44, CCSD(T) 0.29 (on 12). Between like-charged cases that differ only in the ion or the ligand, the 104 changes were off by 29% of their measured mean size, and 99% of the 83 of 0.2 V or more had the right sign. Within one oxidation state, the 46 changes were off by 18% of their measured mean size, and 100% of the 35 of 0.2 V or more had the right sign. The check of ωB97M-V, whose marks were 0.3 V, 50% and 85%, was missed."], "members": [{"member": "q = +3", "note": "[TiCl(H₂O)₅]³⁺ + e⁻ ⇌ [TiCl(H₂O)₅]²⁺.", "ωB97M-V": 2.25, "PBE0-D3(BJ)": 1.92, "r²SCAN-D4": 1.41, "LC-ωPBE-D3(BJ)": 2.23}, {"member": "q = +2", "note": "[TiCl(OH)(H₂O)₄]²⁺ + e⁻ ⇌ [TiCl(OH)(H₂O)₄]⁺.", "ωB97M-V": 1.06, "PBE0-D3(BJ)": 0.74, "r²SCAN-D4": 0.29, "LC-ωPBE-D3(BJ)": 0.99}, {"member": "q = +1", "note": "[TiOCl(H₂O)₄]⁺ + e⁻ ⇌ [TiCl(OH)₂(H₂O)₃].", "ωB97M-V": 0.02, "PBE0-D3(BJ)": -0.26, "r²SCAN-D4": -0.63, "LC-ωPBE-D3(BJ)": -0.12}, {"member": "q = 0", "note": "[TiCl(OH)₃(H₂O)₂] + e⁻ ⇌ [TiCl(OH)₃(H₂O)₂]⁻.", "ωB97M-V": -0.67, "PBE0-D3(BJ)": -0.96, "r²SCAN-D4": -1.38, "LC-ωPBE-D3(BJ)": -0.74}, {"member": "q = −1", "note": "[TiCl(OH)₄]⁻ + e⁻ ⇌ [TiCl(OH)₄]²⁻.", "ωB97M-V": -1.12, "PBE0-D3(BJ)": -1.45, "r²SCAN-D4": -1.85, "LC-ωPBE-D3(BJ)": -1.21}], "agreement": {"margin": 0.05, "all methods": {"on_each_member's_sign": {"agree": 4, "disagree": 0, "too_close_to_tell": 1}, "on_each_pair's_order": {"agree": 10, "disagree": 0}}, "PBE0-D3(BJ) against ωB97M-V": {"on_each_member's_sign": {"agree": 4, "disagree": 0, "too_close_to_tell": 1}, "on_each_pair's_order": {"agree": 10, "disagree": 0}, "mean_difference": -0.31, "mean_absolute_difference_as_percent_of_the_mean_size": 30.3, "mean_absolute_difference_in_changes_between_members_as_percent_of_their_mean_size": 1.7}, "r²SCAN-D4 against ωB97M-V": {"on_each_member's_sign": {"agree": 4, "disagree": 0, "too_close_to_tell": 1}, "on_each_pair's_order": {"agree": 10, "disagree": 0}, "mean_difference": -0.74, "mean_absolute_difference_as_percent_of_the_mean_size": 72.3, "mean_absolute_difference_in_changes_between_members_as_percent_of_their_mean_size": 5.2}, "LC-ωPBE-D3(BJ) against ωB97M-V": {"on_each_member's_sign": {"agree": 4, "disagree": 0, "too_close_to_tell": 1}, "on_each_pair's_order": {"agree": 10, "disagree": 0}, "mean_difference": -0.078, "mean_absolute_difference_as_percent_of_the_mean_size": 7.6, "mean_absolute_difference_in_changes_between_members_as_percent_of_their_mean_size": 3.1}}}]}